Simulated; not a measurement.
{"formula": "Ag2ZnAl3", "space_group": "P4/mmm", "property": "Bader charges", "method": {"name": "r²SCAN, with Bader's analysis of the density", "program": "our DFT code", "known_error": "In our tests on over 100 crystals, our DFT code's and VASP's mean charges of an element differed by 0.01 e in the median, and by about 0.3 e at most, in perchlorates, where our DFT code's match a calculation with all the electrons."}, "notes": ["Sites are numbered by element in the order of the structure's list, and are given only where an element's atoms differ by 0.05 e or more.", "A Bader charge is not an oxidation state: in a salt it's usually smaller, and in an alloy it also counts how the atoms share the space.", "Our own script averages the atoms' charges, and gives any maximum of the density on a bond between two like atoms of a non-metal or metalloid to those atoms.", "Electrons between the atoms, as in an electride, count as an atom's unless the density has a maximum there."], "values": {"mean_charges_e": {"Ag": -0.7, "Zn": -0.37, "Al": 0.59}, "charges_of_unlike_sites_e": {"Al1": 0.73, "Al2": 0.52}, "mean_basin_volumes_Å3": {"Ag": 19.6, "Zn": 16.7, "Al": 13.7}}, "structure": {"cell": {"a": 2.844, "c": 11.998}, "sites": [["Ag", "2g", 0, 0, 0.3336], ["Zn", "1a", 0, 0, 0], ["Al", "1d", 0.5, 0.5, 0.5], ["Al", "2h", 0.5, 0.5, 0.1631]], "relaxed_in": "r²SCAN", "starting_structure": "a calculated one from the Alexandria database"}, "ground_state": {"method": "r²SCAN", "program": "our DFT code", "energy_above_hull_meV_per_atom": 72, "magnetic_order": "none"}, "run_times": {"this_property": ["Our DFT code, r²SCAN single point with Bader charges (6 atoms, 864 k-points): 14 s on 4 vCPUs (Intel Xeon)."]}}